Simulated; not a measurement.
{"formula": "TmCuSn", "space_group": "P6_3/mmc", "property": "Raman spectrum", "method": {"name": "harmonic modes at Γ, from force constants by perturbation theory in r²SCAN", "program": "Our DFT code, with our own scripts for the modes and their symmetries", "known_error": "In our tests on 8 metals, half of 23 measured Raman lines were met within 2.1%, but three were 13 to 15% off; none of those crystals had an imaginary mode at Γ."}, "notes": ["The lines' areas aren't calculated.", "The k-points can move a metal's low modes far: in our tests a denser mesh raised one by half in one metal, and made a large imaginary one real in another.", "Our tests of these vibrations against measurement had no crystal with a partly filled 4f shell in the core.", "The values leave out spin–orbit coupling.", "The remaining notes are on the crystal's structure and ground state.", "A real form can lie above another if it is made at high pressure or temperature. DFT can also misrank two forms, as r²SCAN puts rutile above anatase, and hcp Co above bcc.", "Tm is calculated as trivalent, with its 4f electrons held in the core, so their moment and levels are left out. Its PAW file is pslibrary's, regenerated with an added f projector that was set by agreement with VASP.", "The ground state's values with spin–orbit coupling are our DFT code's without it, plus the changes that VASP finds in r²SCAN, since our DFT code can't add it with our PAW files that hold 4f electrons in the core."], "caution": "Some of these results are doubtful; see the notes after them.", "values": {"lines_allowed_by_symmetry": 2, "strongest_line_cm-1": null, "strongest_line_percent_of_area": null, "strongest_line_efficiency_1e-9_per_cm_per_sr": null, "total_efficiency_1e-9_per_cm_per_sr": null, "lines": [{"frequency_cm-1": 89, "symmetry": "E2g", "kinetic_energy_and_motion": "Sn 57%, Cu 43%"}, {"frequency_cm-1": 213, "symmetry": "E2g", "kinetic_energy_and_motion": "Cu 57%, Sn 43%"}], "optical_modes_by_where_symmetry_allows_them": {"Raman": "2E2g", "infrared": "2A2u + 2E1u", "neither Raman nor infrared": "2B1g + B2u + E2u"}}, "structure": {"cell": {"a": 4.448, "c": 7.311}, "sites": [["Tm", "2a", 0, 0, 0], ["Cu", "2c", "1/3", "2/3", 0.25], ["Sn", "2d", "1/3", "2/3", 0.75]], "relaxed_in": "r²SCAN", "starting_structure": "a calculated one from the Materials Project"}, "ground_state": {"method": "r²SCAN", "program": "our DFT code", "energy_above_hull_meV_per_atom": 87, "magnetic_order_without_4f_moments": "none"}, "notes_on_the_results": {"notes": ["In r²SCAN the crystal has no gap, so any laser would be in resonance.", "An imaginary frequency means that in r²SCAN the crystal would distort along that vibration. Moving the atoms along the vibration at 108i cm⁻¹ would lower the space group to P6_3mc.", "An imaginary mode, A2u at 108i cm⁻¹, isn't Raman-active, and so isn't among the lines.", "Its harmonic spectrum, by frozen waves, has a mode of 109i cm⁻¹ at Γ, so the crystal may distort at 0 K, and all of this is for the undistorted structure.", "The remaining notes are on the crystal's structure and ground state.", "The crystal lies 87 meV per atom above another structure of this formula, one built by analogy with a form of TmAuSn, in space group F-43m."]}, "run_times": {"this_property": ["Our DFT code, r²SCAN DFPT Γ-point phonons with their ground state (6 atoms, 847 k-points): 5.0 min on 16 vCPUs (Intel Xeon)."]}}